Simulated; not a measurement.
{"reaction": "Ti(CH2Ph)Cl3 → TiCl3 + CH2Ph", "what": "Loss of CH2Ph from (benzyl)trichlorotitanium as a radical, in the gas", "ligands": {"CH2Ph": "benzyl"}, "about": "Each species is calculated as one uncharged molecule in vacuum, in its lowest form found, whatever its form in a real solid, liquid or vapour. Molecules are chosen to fill series, and some have never been made.", "series": ["Loss of CH2Ph from M(CH2Ph)Cl3 as a radical, in the gas", "Loss of X from TiCl3X as a radical, in the gas"], "method": {"program": "The DFT code, in Gaussian basis sets, with all electrons and scalar relativity (X2C).", "structures": "Shapes, conformers and spins were searched with the learned potential OrbMol-v2. The lowest few of each spin were then relaxed in PBE0-D3(BJ), which also gave the harmonic vibrations. That used x2c-TZVPPall on C and H, and the energies' basis on other atoms.", "energies": "Single points on those structures, each with a search for lower electronic states, in x2c-TZVPPall (quadruple zeta from K on) with added diffuse functions, and with no counterpoise correction. Open shells are unrestricted, and so is a singlet where that lowers it. Each species has the spin that is lowest in ωB97M-V, which is the main method. ωB97M(2) is a double hybrid. Its second-order term can fail badly for a partly filled d shell, above all in the first row.", "CCSD(T)": "On restricted Hartree–Fock orbitals, in x2c-TZVPPall, plus MP2's change on going to x2c-QZVPPall with added diffuse functions. Hf to Hg instead have cc-pwCVTZ-PP and cc-pwCVQZ-PP, with core potentials. The valence is correlated, with any shells just under it, and the rest is frozen. It isn't extrapolated to a complete basis.", "thermal_terms": "An ideal gas at 1 bar, of rigid rotors with PBE0-D3(BJ)'s unscaled harmonic vibrations. The entropy of modes under about 100 cm⁻¹ is damped by Grimme's formula. Only one conformer counts, so entropies and free energies of floppy molecules are rough. All the methods share these terms, and the spin–orbit shift.", "charges_and_bond_orders": "Intrinsic charges and spin populations come from the DFT code's own form of intrinsic atomic orbitals, and bond orders are Wiberg–Mayer indices in similar orbitals.", "spin_orbit_coupling": "Only degenerate radicals' first-order lowering is counted, from their PBE0 orbitals, or for a free atom from the DFT code's built-in PBE atom."}, "check_against_measurements": "On 30 measured transition metals' bond enthalpies (nearly all to F, Cl or methyl, and none of them to Zr or Hf), ωB97M-V is off by a mean of 18 kJ/mol (4.8%), and passes the marks that were set beforehand. Its changes between like molecules are 23% off, and 47 of the 49 clear ones have the right sign. The other methods' mean errors are PBE0-D3(BJ) 3.7%, r²SCAN-D4 6.2%, ωB97M(2) 5.3%, CCSD(T) 3.8% on 25. CCSD(T)'s leaves out 1 case with a free Cu atom or opposed spins, withheld by a rule made after this check showed that such values can be far off.", "check_of_the_search": "Of 139 random reactions that were searched again, with 2.5 times the effort and other random starts, 0 of 263 species and 2 of 32 saddles came out over 4 kJ/mol lower. The largest fall in a barrier was 41 kJ/mol (13%). The reaction enthalpies moved by a mean of 0.1 kJ/mol (0.04%). That leaves out 1 whose repeat hadn't ended.", "doubts": ["Some of these results are doubtful; see the notes after them."], "products_less_reactants": {"enthalpy_at_298_K_kJ_per_mol": {"ωB97M-V": 162.3, "PBE0-D3(BJ)": 170.7, "r²SCAN-D4": 184.2, "ωB97M(2)": 187.6, "CCSD(T)": 192.0}, "agreement": "The 5 values agree on its sign. They span 30 kJ/mol, or 18% of ωB97M-V's.", "its_parts_kJ_per_mol": {"ωB97M-V electronic energy": 170.5, "spin–orbit shift": 0.0, "PBE0-D3(BJ) zero-point energy": -7.9, "heating to 298 K": -0.3}, "PBE0-D3(BJ)_entropy_at_298_K_J_per_mol_K": 176, "ωB97M-V_Gibbs_energy_at_1_bar_kJ_per_mol": {"298 K": 110, "500 K": 71, "700 K": 34}, "D3(BJ)_dispersion's_part_of_PBE0's_value_kJ_per_mol": 22.0}, "the_broken_bond_in_PBE0-D3(BJ)": {"ligand": "CH2Ph", "distances_Å": {"Ti–C": 2.044}, "bond_order": 0.86, "relaxed_force_constant_N_per_m": 195, "ligand's_intrinsic_charge_e": -0.19, "ligand's_Bader_charge_e": -0.29, "electronic_energy_to_part_the_unrelaxed_fragments_kJ_per_mol": 235, "their_relaxation_afterwards_kJ_per_mol": {"the rest": -20, "the ligand": -36}}, "ceilings_on_the_rate": {"method": "A rough ceiling, as no path was searched: the equilibrium constant, times the rate at which the two products would rejoin if every collision of hard spheres 5 Å across did so, and at most kT/h. A barrier to rejoining, a change of spin or the need to line up makes the real rate lower, perhaps by powers of ten. It's the forward rate alone, in the high-pressure limit, so a small molecule at a reactor's pressure can be far slower, and a surface far faster. The rates aren't checked against measurements, and an error of 10 kJ/mol changes one 8-fold at 300 °C. The methods share their entropies, whose error can be tenfold too, and isn't in the spread.", "200 °C": {"log10_of_the_rate_per_s": {"ωB97M-V": 1.2, "PBE0-D3(BJ)": 0.3, "r²SCAN-D4": -1.2, "ωB97M(2)": -1.5, "CCSD(T)": -2.0}, "spread_across_methods_in_powers_of_ten": 3.3, "in_ωB97M-V": {"set_by": "the products' parting", "ΔH_kJ_per_mol": 161, "log10_of_the_prefactor_of_exp(−ΔH/RT)_per_s": 19.0}}, "300 °C": {"log10_of_the_rate_per_s": {"ωB97M-V": 4.4, "PBE0-D3(BJ)": 3.6, "r²SCAN-D4": 2.4, "ωB97M(2)": 2.1, "CCSD(T)": 1.7}, "spread_across_methods_in_powers_of_ten": 2.7, "in_ωB97M-V": {"set_by": "the products' parting", "ΔH_kJ_per_mol": 159, "log10_of_the_prefactor_of_exp(−ΔH/RT)_per_s": 18.9}}, "400 °C": {"log10_of_the_rate_per_s": {"ωB97M-V": 6.6, "PBE0-D3(BJ)": 6.0, "r²SCAN-D4": 4.9, "ωB97M(2)": 4.7, "CCSD(T)": 4.3}, "spread_across_methods_in_powers_of_ten": 2.3, "in_ωB97M-V": {"set_by": "the products' parting", "ΔH_kJ_per_mol": 158, "log10_of_the_prefactor_of_exp(−ΔH/RT)_per_s": 18.9}}}, "species": [{"species": "Ti(CH2Ph)Cl3", "name": "(benzyl)trichlorotitanium", "formula": "C7H7Cl3Ti", "spin": "singlet", "starts_relaxed": {"by the learned potential": 24, "by DFT, until clearly higher": 2}, "in_PBE0-D3(BJ)": {"bonds_to_the_centre": [{"ligand": "CH2Ph", "count": 1, "distances_Å": {"Ti–C": 2.044}, "bond_order": 0.86, "relaxed_force_constant_N_per_m": 195, "ligand's_intrinsic_charge_e": -0.19}, {"ligand": "Cl", "count": 3, "distances_Å": {"Ti–Cl": 2.186}, "bond_order": 1.01, "relaxed_force_constant_N_per_m": 239, "ligand's_intrinsic_charge_e": -0.35}], "angles_degrees": {"C–Ti–Cl": [102, 108], "Cl–Ti–Cl": [110, 116]}, "centre's_charge_e": {"intrinsic": 1.24, "Bader": 2.0}, "dipole_moment_D": 2.46, "highest_filled_level_eV": -6.94, "orbital_gap_eV": 3.96, "zero_point_energy_kJ_per_mol": 319.9, "entropy_at_298_K_J_per_mol_K": 471, "strongest_harmonic_infrared_bands_[cm⁻¹,km/mol]": [[387, 44], [475, 179], [489, 112], [574, 49], [713, 42]], "atoms_Å": "Ti 0.000 0.000 0.000; C 2.793 -2.223 -0.209; C 3.951 -2.528 0.484; C 3.885 -2.947 1.805; C 2.649 -3.060 2.427; C 1.491 -2.755 1.735; C 1.541 -2.338 0.402; C 0.304 -1.994 -0.332; H 2.852 -1.890 -1.239; H 4.910 -2.438 -0.010; H 4.791 -3.184 2.347; H 2.588 -3.387 3.458; H 0.530 -2.840 2.229; H 0.382 -2.109 -1.417; H -0.590 -2.503 0.035; Cl -0.341 0.288 2.140; Cl -1.828 0.388 -1.120; Cl 1.669 1.107 -0.877"}}, {"species": "TiCl3", "name": "titanium trichloride", "formula": "Cl3Ti", "spin": "doublet", "⟨S²⟩_in_ωB97M-V": 0.753, "starts_relaxed": {"by the learned potential": 16, "by DFT, until clearly higher": 5}, "in_PBE0-D3(BJ)": {"bonds_to_the_centre": [{"ligand": "Cl", "count": 3, "distances_Å": {"Ti–Cl": 2.19}, "bond_order": 0.99, "relaxed_force_constant_N_per_m": 248, "ligand's_intrinsic_charge_e": -0.4}], "angles_degrees": {"Cl–Ti–Cl": [120]}, "centre's_charge_e": {"intrinsic": 1.18, "Bader": 1.81}, "centre's_intrinsic_spin_population": 1.08, "dipole_moment_D": 0.0, "highest_filled_level_eV": -7.67, "orbital_gap_eV": 4.49, "zero_point_energy_kJ_per_mol": 9.9, "entropy_at_298_K_J_per_mol_K": 333, "strongest_harmonic_infrared_bands_[cm⁻¹,km/mol]": [[503, 340]], "atoms_Å": "Ti 0.000 0.000 0.000; Cl 0.498 -2.129 0.122; Cl -1.982 0.623 -0.694; Cl 1.484 1.506 0.572"}}, {"species": "CH2Ph", "name": "benzyl radical", "formula": "C7H7", "smiles": "[CH2]c1ccccc1", "spin": "doublet", "⟨S²⟩_in_ωB97M-V": 0.791}], "notes_on_the_results": {"doubts": ["ωB97M-V's reaction energy is 30 kJ/mol below CCSD(T)'s 200 (both electronic), so the main value is unsure."]}, "run_times": ["search over shapes, conformers and spins, with the learned potential OrbMol-v2, 3 runs (4 to 18 atoms): 17 to 107 s each on 4 vCPUs (AMD EPYC).", "PBE0-D3(BJ) relaxations and vibrations, in the DFT code (18 atoms): 555 s on 8 vCPUs (AMD EPYC).", "single points in four functionals, with PBE0's charges and bond orders, in the DFT code (18 atoms): 349 s on 8 vCPUs (AMD EPYC).", "PBE0-D3(BJ) relaxations and vibrations, in the DFT code, 2 runs (4 to 14 atoms): 91 to 280 s each on 4 vCPUs (AMD EPYC).", "single points in four functionals, with PBE0's charges and bond orders, in the DFT code, 2 runs (4 to 14 atoms): 59 to 86 s each on 4 vCPUs (AMD EPYC).", "CCSD(T) in a triple-zeta basis, and MP2 in a quadruple-zeta one, in the DFT code (18 atoms): 24 s on one H200.", "CCSD(T) in a triple-zeta basis, and MP2 in a quadruple-zeta one, in the DFT code (4 atoms): 104 s on 8 vCPUs (AMD EPYC).", "CCSD(T) in a triple-zeta basis, and MP2 in a quadruple-zeta one, in the DFT code (14 atoms): 287 s on 16 vCPUs (AMD EPYC).", "PBE0-D3(BJ) single points of the two unrelaxed fragments, in the DFT code (4 atoms): 10 s on 8 vCPUs (AMD EPYC)."]}